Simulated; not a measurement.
{"material": "amorphous Al₅₄Hf₃₂Mg₁₄ oxide", "family": "amorphous high-κ oxides", "design": {"base": "Al", "second": "Hf", "second_percent": 32, "third": "Mg", "third_percent": 14, "fourth": null, "fourth_percent": 0, "nitrogen": 0}, "nominal_atomic_percent": {"Al": 20.85, "Hf": 12.36, "Mg": 5.41, "O": 61.39}, "method": "One cell of this glass, which learned potentials quenched from the melt and DFT then relaxed. One cell's values scatter about the glass's. Springs kept the hot anions from pairing. So fast a quench leaves more disorder than a real glass has, and the composition may really crystallise or unmix. VASP then calculated the cells in r²SCAN+rVV10 at one k-point, without spin. A cell counts as relaxed if no force is over 0.15 eV/Å. A learned potential proposes how the ions follow a strain or a field, and directions in which it slides are pinned. That can leave one cell's modulus a fifth too high. The moduli are Voigt's averages, an upper bound. Neighbours are counted within 1.32 times the cation's usual distance to its three nearest anions, and their means are over the cations. The mean bond length averages each kind of bond's median. The formation energy is from the elements' crystals and molecules, whose runs had their own cutoff and k-meshes, with no correction. The electrons' responses are plain r²SCAN's. The spectrum is of independent electrons on a finer mesh, with the empty bands raised by HSE06's shift. Tauc's line is fitted where α is 30,000 to 200,000 per cm, and no gap is given where it ends well below the cells' lowest transitions. The index is at 633 nm, from ε∞ in a finite field, with that spectrum's dispersion.", "check_against_measurements": {"summary": "Against measurements on dense films and bulk glasses of oxides and oxynitrides, this method's mean error, and its root-mean-square error in a change, were: density 1% low and 5% (45 cases); Young's modulus 18% low and 21% (29 cases); index 1% high and 3% (34 cases); dielectric constant κ 3% low and 37% (76 cases); Tauc gap 13% low and 23% (31 cases, and 1 with no value). Over amorphous materials of all sorts, they were 1% high and 2% for 50 bond lengths, and 1% high and 13% for 53 coordination numbers. No formation energy or thermal conductivity was compared.", "properties": {"density": {"bar": "met", "least_change_taken_as_resolved": "12%"}, "Young's modulus": {"bar": "missed, with an error in a change of 21% (23% among films), against a bar of 11% and 64% for predicting no change", "least_change_taken_as_resolved": "26%"}, "refractive index": {"bar": "missed, with an error in a change of 4.1% among films, against a bar of 3.5% and 19% for predicting no change", "least_change_taken_as_resolved": "7%"}, "dielectric constant κ": {"bar": "missed, with an error in a change of 37% (45% among films), against a bar of 15% and 90% for predicting no change", "least_change_taken_as_resolved": "57%"}, "Tauc gap": {"bar": "missed, with an error in a change of 23%, against a bar of 9% and 39% for predicting no change", "least_change_taken_as_resolved": "26%"}, "mean bond length": {"bar": "missed, with an error in a change of 2.7% among films, against a bar of 2% and 22% for predicting no change", "least_change_taken_as_resolved": "4%"}, "mean coordination number": {"bar": "missed, with an error in a change of 13% (15% among films), against a bar of 10% and 69% for predicting no change", "least_change_taken_as_resolved": "17%"}}}, "atoms_in_the_cell": {"Al": 20, "Hf": 12, "Mg": 6, "O": 60}, "density_g_per_cm3": 5.799, "youngs_modulus_gpa": 141.846, "mean_coordination": 5.263, "mean_bond_length_angstrom": 1.956, "formation_energy_ev_per_atom": -3.359, "bulk_modulus_gpa": 102.443, "shear_modulus_gpa": 55.879, "failures": [], "structure_from_the_learned_potential": {"cubic_cell_side_angstrom": 10.312, "positions_angstrom": {"Al": [[5.688, 7.789, 7.082], [7.246, 6.295, 0.123], [2.849, 9.945, 7.676], [5.813, 9.336, 9.871], [1.758, 3.161, 4.332], [6.463, 6.059, 2.884], [2.796, 8.626, 0.098], [8.787, 3.867, 8.907], [0.946, 6.327, 5.192], [5.07, 8.798, 2.495], [5.358, 0.017, 5.509], [9.734, 1.145, 9.968], [4.47, 4.185, 8.296], [6.35, 1.79, 8.582], [4.389, 6.543, 0.322], [2.206, 0.56, 5.143], [6.125, 5.195, 6.093], [3.256, 7.023, 6.413], [10.086, 10.18, 6.774], [0.251, 8.616, 9.848]], "Hf": [[10.116, 6.397, 1.774], [3.067, 1.491, 10.06], [8.01, 7.862, 4.989], [3.679, 5.169, 3.742], [1.387, 5.706, 8.766], [8.051, 9.35, 1.726], [9.819, 0.901, 3.755], [1.06, 3.446, 1.367], [5.107, 3.826, 1.008], [4.738, 1.436, 2.855], [9.086, 4.633, 4.367], [7.502, 2.248, 5.88]], "Mg": [[4.246, 2.524, 5.664], [1.436, 2.881, 7.396], [1.869, 8.419, 2.948], [8.817, 6.786, 7.6], [7.75, 9.904, 7.94], [8.103, 2.834, 1.828]], "O": [[0.853, 5.278, 0.42], [6.903, 5.047, 1.417], [3.594, 8.237, 1.688], [9.513, 6.501, 5.668], [2.818, 6.886, 4.674], [4.727, 6.162, 6.911], [4.605, 3.484, 2.948], [2.527, 1.379, 8.16], [1.459, 9.773, 6.484], [1.061, 1.668, 0.232], [3.105, 1.78, 4.071], [10.252, 7.205, 8.897], [8.485, 7.352, 1.01], [4.088, 9.751, 9.559], [1.162, 1.983, 5.627], [6.511, 8.489, 8.438], [2.734, 4.26, 8.206], [5.878, 7.485, 0.244], [1.707, 9.406, 9.229], [7.681, 4.263, 5.785], [8.928, 8.796, 6.72], [1.036, 8.096, 1.07], [3.059, 3.321, 0.643], [8.046, 5.477, 9.117], [7.705, 2.79, 7.997], [0.687, 2.35, 3.029], [0.065, 4.201, 8.181], [2.061, 4.414, 2.854], [0.638, 4.537, 4.989], [5.9, 1.633, 4.731], [5.648, 5.497, 4.379], [4.927, 2.606, 9.298], [0.592, 6.955, 3.481], [1.659, 6.511, 6.872], [7.083, 6.672, 6.535], [6.277, 8.835, 5.693], [9.012, 0.859, 5.663], [9.599, 4.477, 2.282], [9.317, 9.718, 0.088], [4.701, 9.877, 3.818], [8.75, 9.225, 3.615], [3.559, 0.685, 1.491], [5.045, 5.16, 9.674], [4.562, 5.78, 1.912], [6.885, 0.453, 9.538], [8.141, 6.229, 3.576], [2.962, 6.959, 9.707], [3.895, 8.49, 7.119], [3.772, 0.533, 6.166], [9.08, 2.814, 0.029], [6.105, 9.76, 1.398], [6.36, 0.854, 7.016], [6.212, 2.275, 1.528], [9.648, 0.699, 8.247], [8.458, 2.692, 3.98], [5.392, 3.672, 6.849], [6.409, 7.818, 3.045], [1.202, 10.042, 3.868], [8.794, 0.906, 2.009], [3.115, 4.045, 5.271]]}}, "structure_relaxed_by_dft": {"cubic_cell_side_angstrom": 10.274, "positions_angstrom": {"Al": [[5.682, 7.751, 7.069], [7.194, 6.289, 0.102], [2.844, 9.909, 7.651], [5.78, 9.309, 9.841], [1.756, 3.128, 4.298], [6.446, 6.033, 2.871], [2.76, 8.623, 0.097], [8.76, 3.859, 8.864], [0.953, 6.298, 5.182], [5.04, 8.736, 2.495], [5.326, 10.268, 5.485], [9.685, 1.15, 9.936], [4.479, 4.248, 8.237], [6.324, 1.788, 8.561], [4.347, 6.561, 0.367], [2.204, 0.536, 5.115], [6.131, 5.159, 6.067], [3.256, 6.985, 6.401], [10.057, 10.131, 6.754], [0.228, 8.597, 9.804]], "Hf": [[10.052, 6.386, 1.774], [3.048, 1.517, 9.993], [7.992, 7.837, 4.965], [3.675, 5.123, 3.746], [1.391, 5.701, 8.752], [7.994, 9.34, 1.717], [9.776, 0.894, 3.752], [1.043, 3.436, 1.353], [5.082, 3.819, 0.995], [4.719, 1.396, 2.815], [9.072, 4.616, 4.355], [7.462, 2.237, 5.857]], "Mg": [[4.238, 2.483, 5.652], [1.456, 2.929, 7.306], [1.868, 8.377, 2.939], [8.786, 6.754, 7.563], [7.725, 9.866, 7.905], [8.067, 2.845, 1.832]], "O": [[0.841, 5.278, 0.429], [6.893, 5.036, 1.406], [3.585, 8.165, 1.655], [9.48, 6.459, 5.644], [2.834, 6.851, 4.661], [4.715, 6.096, 6.92], [4.581, 3.445, 2.925], [2.503, 1.397, 8.1], [1.461, 9.716, 6.453], [1.048, 1.672, 0.216], [3.095, 1.758, 4.05], [10.2, 7.18, 8.863], [8.437, 7.348, 0.983], [4.063, 9.735, 9.492], [1.137, 1.949, 5.583], [6.513, 8.438, 8.428], [2.738, 4.27, 8.185], [5.844, 7.499, 0.283], [1.683, 9.382, 9.175], [7.682, 4.25, 5.782], [8.898, 8.747, 6.686], [1.025, 8.085, 1.065], [3.042, 3.336, 0.633], [8.001, 5.459, 9.066], [7.69, 2.764, 7.97], [0.68, 2.331, 3.002], [0.07, 4.196, 8.141], [2.064, 4.385, 2.848], [0.656, 4.501, 4.993], [5.879, 1.587, 4.687], [5.654, 5.442, 4.363], [4.917, 2.638, 9.256], [0.603, 6.91, 3.475], [1.652, 6.502, 6.852], [7.059, 6.643, 6.502], [6.263, 8.799, 5.679], [8.963, 0.842, 5.657], [9.568, 4.454, 2.28], [9.279, 9.696, 0.118], [4.628, 9.8, 3.814], [8.734, 9.186, 3.583], [3.493, 0.667, 1.464], [5.038, 5.194, 9.651], [4.566, 5.764, 1.937], [6.865, 0.446, 9.515], [8.137, 6.211, 3.54], [2.937, 6.946, 9.665], [3.908, 8.445, 7.102], [3.755, 0.516, 6.148], [9.049, 2.825, 0.035], [6.032, 9.772, 1.433], [6.318, 0.848, 6.997], [6.191, 2.265, 1.498], [9.594, 0.656, 8.232], [8.423, 2.678, 3.976], [5.402, 3.64, 6.81], [6.397, 7.793, 3.052], [1.191, 9.987, 3.85], [8.74, 0.925, 2.006], [3.11, 4.001, 5.279]]}}, "run_times": ["melt and quench on the learned potential PET-MAD-S 1.6 (with VASP's single points, to correct its pressure), 6 runs (96 to 101 atoms): 4,466 to 6,613 s each on 4 vCPUs (AMD EPYC, Intel Xeon).", "r²SCAN+rVV10 relaxation in VASP, 6 runs (96 to 101 atoms): 215 to 452 s each on 16 vCPUs (AMD EPYC, Intel Xeon).", "r²SCAN response to a field in VASP, 4 runs (96 to 101 atoms): 605 to 1,714 s each on 16 vCPUs (AMD EPYC, Intel Xeon).", "r²SCAN+rVV10 force constants in VASP, 4 runs (96 to 101 atoms): 417 to 769 s each on 16 vCPUs (AMD EPYC).", "r²SCAN+rVV10 elastic constants in VASP, 6 runs (96 to 101 atoms): 660 to 1,161 s each on 16 vCPUs (AMD EPYC).", "HSE06 levels in VASP, 4 runs (96 to 101 atoms): 131 to 203 s each on 16 vCPUs (AMD EPYC).", "r²SCAN optical spectrum in VASP, 4 runs (96 to 101 atoms): 441 to 584 s each on 16 vCPUs (AMD EPYC, Intel Xeon)."]}